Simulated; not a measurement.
{"formula": "Zr3TiAu4", "space_group": "P4mm", "property": "Mössbauer parameters", "of": {"nucleus": "197Au"}, "method": {"name": "r²SCAN", "program": "dft", "known_error": "Those of linear gold(I) were 11 to 38% too small, and those of square-planar gold(III) up to 1.9 mm/s off, most of all where the measured one is near zero."}, "notes": ["Spin–orbit coupling is left out, which can move the gradients at and beside Au. In our tests it moved some heavy elements' by next to nothing, and Bi's in Bi₂Se₃ by over half.", "The line was fitted to shifts from −1.47 to +2.45 mm/s, so one outside that range may be further off."], "structure": {"cell": {"a": 4.945, "c": 6.279}, "sites": [["Zr", "1a", 0, 0, 0], ["Zr", "2c", 0.5, 0, 0.2995], ["Ti", "1b", 0.5, 0.5, 0.0059], ["Au", "1a", 0, 0, 0.5252], ["Au", "1b", 0.5, 0.5, 0.5332], ["Au", "2c", 0.5, 0, 0.7877]], "relaxed_in": "r²SCAN", "starting_structure": "a calculated one from the Open Quantum Materials Database"}, "values": {"sites": {"Au1": {"isomer_shift_mm_per_s": null, "quadrupole_splitting_mm_per_s": -1.89, "Vzz_1e21_V_per_m2": -17.8, "asymmetry": 0, "Vzz_axis": "along c (towards a neighbouring Zr)"}, "Au2": {"isomer_shift_mm_per_s": null, "quadrupole_splitting_mm_per_s": -1.76, "Vzz_1e21_V_per_m2": -16.6, "asymmetry": 0, "Vzz_axis": "along c (towards a neighbouring Ti)"}, "Au3": {"isomer_shift_mm_per_s": null, "quadrupole_splitting_mm_per_s": -1.92, "Vzz_1e21_V_per_m2": -17.4, "asymmetry": 0.48, "Vzz_axis": "along c (towards a neighbouring Zr)"}}}, "ground_state": {"method": "r²SCAN", "program": "dft", "energy_above_hull_meV_per_atom": 41, "magnetic_order": "none"}, "notes_on_the_results": {"notes": ["The parameters are for atoms at rest. Velocities are for the γ ray of 77.3 keV. The splitting has the sign of eQVzz, for the ground level's tabulated quadrupole moment Q of +547 mb (Stone, IAEA, INDC(NDS)-0833, 2021). A site's number counts its element's sites in the structure's order.", "At Au1 the isomer shift comes out as +5.34 mm/s.", "At Au2 the isomer shift comes out as +4.87 mm/s.", "At Au3 the isomer shift comes out as +4.98 mm/s.", "By Löwdin's projections in the DFT code, Au1's d orbitals hold 9.56 electrons, and dxy + dx²−y² − (dxz + dyz)/2 − dz² is +0.03, with z along the axis of Vzz; Au2's d orbitals hold 9.58 electrons, and dxy + dx²−y² − (dxz + dyz)/2 − dz² is +0.02, with z along the axis of Vzz; Au3's d orbitals hold 9.58 electrons, and dxy + dx²−y² − (dxz + dyz)/2 − dz² is +0.03, with z along the axis of Vzz. These counts move charge from anions to cations, so they compare only between sites with like neighbours, and to about 0.03 electron. A positive imbalance makes Vzz more positive, but uneven p orbitals, which aren't counted, often outweigh it.", "The isomer shift is against a source in Pt, from the density at the nucleus by a straight line that is fitted to the measured shifts of 12 sites. It misses those by nearly a fifth of their range, so the shift isn't given as a value."]}, "run_times": {"this_property": ["r²SCAN single point with electric field gradients (8 atoms, 2,592 k-points): 2.8 min on 4 vCPUs (Intel Xeon).", "r²SCAN single point with electric field gradients on a coarser k-mesh as a check (8 atoms, 1,134 k-points): 50 s on 4 vCPUs (Intel Xeon).", "r²SCAN single point (8 atoms, 588 k-points): 61 s on 4 vCPUs (Intel Xeon).", "Together these used 19 vCPU-minutes."]}}